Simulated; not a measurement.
{"formula": "KNi(SeO4)2", "space_group": "P-1", "property": "band gap", "method": {"name": "HSE06, without phonons or spin–orbit coupling", "program": "dft", "known_error": "In our tests on 44 magnetic insulators of 3d metals, HSE06 missed the measured gap, mostly an edge of absorption, by 0.7 eV on average, and was usually too wide."}, "notes": ["Whether the gap is direct is judged in the zone of the magnetic cell, which is twice as large as the crystal's primitive cell and folds its bands.", "The remaining notes are on the crystal's structure and ground state.", "r²SCAN+U can choose the wrong magnetic order, or give one to a crystal that really has none."], "values": {"band_gap_eV": 2.26, "gap_type": "indirect", "least_direct_gap_eV": 2.31, "sizes_of_the_largest_moments_within_atomic_spheres_μB": {"Ni": 0.95}}, "structure": {"cell": {"a": 4.768, "b": 4.934, "c": 7.917, "alpha": 83.06, "beta": 85.69, "gamma": 67.72}, "sites": [["K", "1a", 0, 0, 0], ["Ni", "1b", 0, 0, 0.5], ["Se", "2i", 0.3811, 0.374, 0.3052], ["O", "2i", 0.237, 0.7842, 0.6878], ["O", "2i", 0.2328, 0.2386, 0.4754], ["O", "2i", 0.2855, 0.7269, 0.3225], ["O", "2i", 0.3014, 0.3227, 0.1198]], "relaxed_in": "r²SCAN+U (U = 2.4 eV on Ni)", "starting_structure": "a calculated one from the Open Quantum Materials Database"}, "ground_state": {"method": "r²SCAN+U", "program": "dft", "energy_above_hull_meV_per_atom": 62, "band_gap_eV": 0.78, "magnetic_order": "antiferromagnetic"}, "run_times": {"this_property": ["HSE06 single point with band energies (24 atoms, 24 k-points, bands at 5 k-points, spin-polarised): 85 s on 16 vCPUs (Intel Xeon)."]}}